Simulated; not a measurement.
{"formula": "Sr3MgTa2O9", "space_group": "P-3m1", "property": "surface energy and band edges", "of": {"face": "(1 0 -1 0)", "terminations": ["half a plane of SrMgO, with 2 O at 0.83 Å beneath it as cut", "half a plane of SrMgO, with 2 O at 0.83 Å beneath it as cut"]}, "method": {"name": "r²SCAN on a slab, with HSE06 for the band edges that are marked so", "program": "dft", "known_error": "In our tests on ten faces, ionisation energies were on average 0.4 eV off in HSE06 and 0.8 in r²SCAN, and up to 1.1 and 1.7 too low (MgO), and seven faces' affinities 0.3 and 0.4 eV off on average, and up to 0.9 and 1.2; the surface energy is untested."}, "notes": ["The cut leaves half of one plane on each side, and a face that ends in a whole plane can have very different values.", "The cut breaks 28.0 Sr–O (2.82 to 2.86 Å), 7.6 Mg–O (2.04 Å) and 2.5 Ta–O (2.05 Å) bonds per nm², for the two new faces together.", "The slab's two sides end in the same planes, but their atoms may lie differently, so its energy and stress are their means, and any pair of numbers has one for each.", "The slab is bare and stoichiometric. A learned potential (PET-OMat) chose its cut and starting positions, from which r²SCAN relaxed it, with its middle held. A reconstruction may have been missed.", "The values leave out spin–orbit coupling.", "The remaining notes are on the crystal's structure and ground state.", "A real form can lie above another if it is made at high pressure or temperature. DFT can also misrank two forms, as r²SCAN puts rutile above anatase, and hcp Co above bcc.", "In a wide-gap oxide of Ti, V, Nb, Ta, Mo or W, the gap in r²SCAN is typically 0 to 15% below the measured edge of absorption, by our tests."], "caution": "Some of these results are doubtful; see the notes after them.", "values": {"mean_surface_energy_J_per_m2": 1.25, "ionisation_energy_eV": [5.11, 5.11], "electron_affinity_eV": [1.24, 1.24], "ionisation_energy_hse06_eV": [5.83, 5.83], "electron_affinity_hse06_eV": [0.96, 0.96], "mean_tensile_surface_stress_averaged_over_directions_N_per_m": 0.6, "outer_atoms_move_out_from_slab_middle_A": [{"O": -0.32, "Sr": -0.24, "Mg": -0.39}, {"O": -0.32, "Mg": -0.39, "Sr": -0.24}]}, "structure": {"cell": {"a": 5.656, "c": 6.954}, "sites": [["Sr", "1a", 0, 0, 0], ["Sr", "2d", "1/3", "2/3", 0.3376], ["Mg", "1b", 0, 0, 0.5], ["Ta", "2d", "1/3", "2/3", 0.8209], ["O", "3e", 0.5, 0, 0], ["O", "6i", 0.1692, 0.8308, 0.672]], "relaxed_in": "r²SCAN", "starting_structure": "a calculated one from the Materials Project", "slab": {"atoms": 150, "thickness_A": 24.5, "surface_cell": {"a": 6.95, "b": 11.31, "gamma": 90.0}}}, "ground_state": {"method": "r²SCAN", "program": "dft", "energy_above_hull_meV_per_atom": 10, "magnetic_order": "none"}, "notes_on_the_results": {"notes": ["Relaxing moves O atoms by up to 2.4 Å, so the values are of a face that has rearranged, and may no longer end as it was cut.", "Relaxed in a learned potential, the crystal itself gains a little by distorting, which may have lowered this surface energy by up to 0.07 J/m².", "The remaining notes are on the crystal's structure and ground state.", "The crystal lies 10 meV per atom above another structure of this formula, one from our own calculations in space group P-3c1."]}, "run_times": {"this_property": ["The learned potential PET-OMat, first guess at the structure, which DFT may not use (15 atoms): 15 s on 4 vCPUs (AMD EPYC).", "The learned potential PET-OMat, screening and relaxations of candidate slabs, 3 runs (at most 128 atoms): from 2.4 min (1 face) to 7.3 min (13 faces) on 16 vCPUs (Intel Xeon), summing to 13 min.", "r²SCAN relaxation in a fixed cell, 6 runs (6 k-points, cell with vacuum): from 41 s (60 atoms, 10 steps) to 4.6 min (150 atoms, 10 steps) on 16 vCPUs (AMD EPYC), summing to 11 min.", "r²SCAN single point, 10 runs: from 10 s (30 atoms, 48 k-points) to 2.2 min (150 atoms, 6 k-points, cell with vacuum) on 16 vCPUs (AMD EPYC), summing to 8.6 min.", "r²SCAN single point, 3 runs: from 12 s (15 atoms, 72 k-points) to 41 s (60 atoms, 3 k-points, cell with vacuum) on 4 vCPUs (AMD EPYC), summing to 69 s.", "r²SCAN single point with band energies, 3 runs (cell with vacuum): from 80 s (90 atoms, 12 k-points, bands at 18 k-points) to 6.6 min (150 atoms, 6 k-points, bands at 17 k-points) on 16 vCPUs (AMD EPYC), summing to 10 min.", "r²SCAN single point with band energies (15 atoms, 36 k-points, bands at 1 k-point): 7 s on 4 vCPUs (AMD EPYC).", "HSE06 single point with band energies (15 atoms, 36 k-points, bands at 2 k-points): 18 s on 16 vCPUs (AMD EPYC).", "HSE06 single point, 2 runs (60 atoms, cell with vacuum): 15 min (6 k-points) and 16 min (3 k-points) on 16 vCPUs (AMD EPYC).", "HSE06 single point (90 atoms, 4 k-points, cell with vacuum): 31 min on 32 vCPUs (AMD EPYC).", "Together these used 37 vCPU-hours.", "These runs were for 3 cuts of its faces together."]}}